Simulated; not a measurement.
{"material": "amorphous SiO₂/largely crystalline HfO₂ with an oxide layer of 75% Sr and 25% Tc", "family": "dipole layers between amorphous silica and largely crystalline hafnia", "design": {"dopant": "Tc", "codopant": "Sr", "share": 75}, "added_cations_1e14_per_cm2": {"Sr": 5.44, "Tc": 1.81}, "method": "Learned potentials made this structure. NEP89 quenched the two films, and PET-MAD relaxed them, and then, with every mass set to 25 u, melted the middle of the stack at 5000 K, held it at 3200 K for 4.5 ps, cooled it to 1400 K in 9 ps and then to 100 K, and relaxed it. r²SCAN at 500 eV (PAW, Γ point, dipole correction) then relaxed it for up to 12 steps, towards 0.12 eV/Å. Atoms tagged 0 stayed where the potentials put them, and those tagged 2 moved as one body. The undoped stacks' and crystalline oxides' values were calculated beforehand in the DFT code, with the same PAW files. A threshold shift is the vacuum step of a blank, which is the same stack with a layer of HfO₂, less this stack's. In trials with Tc alone, no chain of bonds joined the silica to the hafnia in 8 of 11 cells. The shift of such a cell is that of two separate faces with the oxide between them, and not of a bonded gate stack.", "check_against_measurements": "This method missed its check: for six elements, differences between mean shifts were 0.32 V off, where 0.25 was allowed and predicting no change gives 0.44. That supports a large change's direction, and not its size. The other quantities are unchecked. Measured with Sr alone, in other stacks: the most negative of five caps of unknown dose (Kirsch et al., Applied Physics Letters, 2008), whose shifts were 0.25 to 0.6 V in size (Sivasubramani et al., VLSI Symposium 2007). No measured shift was compared for Tc.", "limits": "There is no silicon channel, gate metal or fixed charge, and the layer was put at the interface by hand. The potentials have no explicit long-range electrostatics. PET-MAD's energies favour large dipoles more than r²SCAN's do, so it probably exaggerates differences between layers. The slab's free faces can set its gap. The melt's height is fixed by an assumed volume for each oxide, which the added thickness mostly repeats.", "note": "This is one small glass. Its step scatters from glass to glass by 0.6 to 1.2 V, depending on the layer, so only the mean of many is a prediction. A state's shares are as the DFT code divides it among the atoms, and another division would give other shares.", "zero_of_the_shifts": "The blank only adds HfO₂ to HfO₂, which should shift nothing, yet its vacuum step lies 0.26 ± 0.05 V from that of the stack with no layer, for an unknown cause. So the zero of these shifts is unsure by about that much, and those from the blank were mostly more negative than the measured ones.", "threshold_shift_of_all_cells_V": {"mean": -0.883, "standard_error": 0.09, "cells": 110, "mean_from_the_stack_with_no_layer": -0.602}, "r2SCAN": {"vacuum_step_hafnia_less_silica_eV": 0.151, "slab_gap_eV": 0.354, "highest_filled_state_shares": {"O": 0.94, "Si": 0.0, "Hf": 0.03, "Sr": 0.03, "Tc": 0.0}, "lowest_empty_state_shares": {"O": 0.49, "Si": 0.0, "Hf": 0.01, "Sr": 0.01, "Tc": 0.49}, "threshold_shift_V": -1.769, "largest_force_left_eV_per_angstrom": 0.764, "dopants": {"Sr": {"effective_coordination_number": 4.43, "oxygen_bond_angstrom": 2.463, "share_of_its_oxygens_on_Si": 0.39, "share_of_its_oxygens_on_Hf": 0.39}, "Tc": {"effective_coordination_number": 4.15, "oxygen_bond_angstrom": 1.747, "share_of_its_oxygens_on_Si": 0.11, "share_of_its_oxygens_on_Hf": 0.22}}, "Si_O_Si_bridges": 44, "oxygens_on_one_Si": 8, "O_O_bonds": 0}, "structure_from_the_learned_potentials": {"cell_angstrom": [10.5, 10.5, 30.0], "elements": "O O O O Si O Si O O O O O Si O O Si Si Si O Si Si O O O Si O Si O O Si O O O Si O O O O O Si Si O O Si O O O O O Si Si O O O O O O Si Si O Si O O O Si Si O O Si O O Si O O Hf Hf O O O O O O O O O Hf Hf O Hf O Hf Hf Hf Hf O O Hf O Hf O O O O O O O O Hf Hf O Hf Hf Hf O O O Hf O O O O O O Hf O Hf O O O O O O Hf Hf O O O Hf O O O O Hf Hf Sr O Tc O Sr O O O Sr O O O O O O Tc Sr Sr O Sr O", "tags": "101100001101111010111001000011101101111100010001011101000000111001010010112112121122211212111222212212111212222211222221211211111212212111122212111111111111111111111", "positions_angstrom": [[4.181, 8.762, 9.879], [8.443, 6.073, 7.859], [6.494, 6.414, 12.336], [5.558, 9.988, 11.982], [9.724, 2.888, 8.34], [2.887, 0.908, 8.045], [4.263, 3.494, 7.012], [10.034, 6.24, 5.849], [0.955, 9.506, 9.998], [0.158, 0.823, 11.657], [4.219, 4.968, 6.346], [9.78, 6.629, 10.189], [3.407, 1.812, 9.276], [5.52, 6.539, 9.956], [7.44, 3.557, 13.76], [7.697, 0.242, 5.87], [0.7, 5.148, 14.686], [8.454, 5.959, 6.226], [7.999, 0.724, 11.716], [8.945, 7.06, 15.758], [6.24, 5.468, 10.933], [3.634, 6.554, 8.207], [2.22, 6.694, 6.043], [10.006, 4.044, 14.316], [1.938, 1.7, 6.958], [7.77, 4.581, 5.635], [6.352, 8.117, 6.129], [4.83, 7.526, 5.985], [7.624, 5.045, 10.168], [7.151, 9.824, 11.45], [9.326, 3.108, 11.944], [3.028, 2.708, 6.256], [8.926, 8.876, 9.052], [8.931, 5.625, 9.33], [8.655, 2.882, 7.153], [9.284, 1.905, 9.608], [5.31, 4.296, 11.452], [8.995, 8.339, 16.732], [2.074, 1.76, 10.257], [9.302, 1.642, 11.22], [7.491, 9.409, 8.513], [9.236, 10.458, 5.426], [0.541, 7.594, 7.944], [1.482, 0.304, 10.859], [6.641, 9.567, 5.397], [3.904, 3.24, 8.605], [10.012, 4.357, 8.975], [6.772, 9.809, 9.881], [6.643, 8.289, 7.712], [4.021, 7.108, 9.697], [8.822, 4.095, 13.185], [2.844, 10.232, 11.612], [7.672, 0.173, 7.504], [8.166, 7.488, 14.345], [0.144, 10.117, 7.711], [0.609, 8.67, 5.542], [5.844, 3.1, 6.841], [0.024, 8.908, 8.792], [0.727, 7.261, 6.343], [7.322, 1.73, 5.318], [7.93, 7.038, 12.814], [10.402, 6.37, 15.45], [2.989, 6.584, 10.796], [1.306, 0.767, 5.786], [0.179, 10.134, 6.081], [4.311, 10.036, 10.86], [0.671, 2.4, 7.759], [8.898, 5.684, 12.654], [3.73, 6.478, 6.61], [7.495, 7.1, 5.584], [4.552, 1.001, 10.11], [7.357, 3.101, 6.224], [7.484, 5.29, 20.62], [4.936, 3.489, 19.169], [7.458, 7.024, 24.254], [1.06, 3.468, 20.525], [10.297, 0.016, 18.914], [8.606, 1.774, 24.682], [2.417, 0.41, 14.541], [8.932, 3.525, 22.869], [7.531, 1.737, 20.672], [2.257, 1.794, 20.954], [3.356, 5.27, 24.68], [0.958, 3.521, 22.676], [0.919, 8.773, 24.635], [4.011, 8.87, 18.879], [0.97, 0.134, 20.568], [8.607, 8.772, 24.682], [6.487, 3.523, 20.483], [6.207, 3.526, 22.67], [6.151, 6.797, 17.245], [3.743, 1.725, 19.592], [1.007, 6.954, 20.537], [7.458, 3.524, 24.256], [3.362, 8.778, 24.678], [6.166, 8.775, 24.623], [4.798, 8.776, 23.149], [2.227, 5.196, 20.714], [10.05, 8.774, 23.16], [3.361, 1.774, 24.678], [5.139, 6.599, 18.947], [3.677, 3.524, 22.861], [7.577, 3.352, 18.72], [5.056, 0.458, 15.107], [2.7, 7.439, 19.499], [3.682, 7.025, 22.869], [2.632, 10.325, 19.441], [4.797, 1.776, 23.149], [7.461, 0.023, 24.255], [0.917, 1.776, 24.637], [10.049, 1.775, 23.161], [2.211, 3.523, 24.259], [6.525, 10.474, 20.438], [7.715, 8.734, 20.623], [8.93, 7.027, 22.864], [6.161, 5.275, 24.626], [2.211, 7.024, 24.26], [6.208, 7.023, 22.668], [0.96, 7.027, 22.675], [7.725, 10.488, 18.761], [3.681, 0.027, 22.862], [4.966, 5.294, 21.062], [3.774, 8.492, 14.487], [2.216, 0.024, 24.261], [3.044, 9.905, 16.935], [6.501, 7.008, 20.544], [0.191, 8.81, 21.079], [10.214, 1.746, 20.992], [5.035, 1.753, 21.084], [0.914, 5.278, 24.627], [5.395, 4.978, 16.416], [8.604, 5.277, 24.679], [4.795, 5.274, 23.151], [3.693, 5.142, 19.428], [6.165, 1.777, 24.622], [5.058, 8.729, 20.74], [10.311, 5.254, 20.993], [8.966, 8.83, 18.746], [7.948, 5.917, 16.392], [8.934, 0.024, 22.87], [0.96, 0.023, 22.68], [6.209, 0.023, 22.669], [8.888, 1.745, 18.986], [10.045, 5.277, 23.155], [0.972, 5.328, 11.06], [2.499, 3.315, 18.963], [3.67, 4.316, 16.114], [9.111, 1.888, 17.0], [7.421, 3.319, 16.286], [5.072, 0.21, 18.986], [7.929, 8.513, 12.017], [10.404, 3.22, 18.902], [9.083, 5.263, 18.796], [10.303, 7.3, 19.009], [5.111, 8.413, 17.1], [3.166, 5.524, 17.316], [1.518, 5.649, 13.408], [3.752, 2.69, 16.581], [7.489, 7.259, 18.653], [3.636, 10.008, 15.31], [5.424, 2.564, 12.95], [0.914, 2.17, 16.911], [1.669, 4.27, 15.692], [3.833, 6.433, 13.052], [3.993, 4.37, 14.351]]}, "structure_after_r2SCAN": {"cell_angstrom": [10.5, 10.5, 30.0], "elements": "O O O O Si O Si O O O O O Si O O Si Si Si O Si Si O O O Si O Si O O Si O O O Si O O O O O Si Si O O Si O O O O O Si Si O O O O O O Si Si O Si O O O Si Si O O Si O O Si O O Hf Hf O O O O O O O O O Hf Hf O Hf O Hf Hf Hf Hf O O Hf O Hf O O O O O O O O Hf Hf O Hf Hf Hf O O O Hf O O O O O O Hf O Hf O O O O O O Hf Hf O O O Hf O O O O Hf Hf Sr O Tc O Sr O O O Sr O O O O O O Tc Sr Sr O Sr O", "tags": "101100001101111010111001000011101101111100010001011101000000111001010010112112121122211212111222212212111212222211222221211211111212212111122212111111111111111111111", "positions_angstrom": [[4.215, 8.814, 9.777], [8.443, 6.073, 7.859], [6.52, 6.395, 12.359], [5.564, 9.954, 11.949], [9.724, 2.888, 8.34], [2.887, 0.908, 8.045], [4.263, 3.494, 7.012], [10.034, 6.24, 5.849], [0.954, 9.504, 9.987], [0.182, 0.817, 11.643], [4.219, 4.968, 6.346], [9.838, 6.636, 10.176], [3.418, 1.812, 9.272], [5.56, 6.614, 9.965], [7.561, 3.459, 13.826], [7.697, 0.242, 5.87], [0.893, 5.058, 14.517], [8.454, 5.959, 6.226], [8.033, 0.68, 11.684], [9.19, 6.944, 15.648], [6.263, 5.506, 10.922], [3.634, 6.554, 8.207], [2.22, 6.694, 6.043], [10.214, 3.959, 14.146], [1.938, 1.7, 6.958], [7.77, 4.581, 5.635], [6.352, 8.117, 6.129], [4.83, 7.526, 5.985], [7.646, 5.096, 10.157], [7.165, 9.796, 11.44], [9.308, 3.08, 11.883], [3.028, 2.708, 6.256], [8.925, 8.867, 9.039], [8.957, 5.643, 9.333], [8.655, 2.882, 7.153], [9.301, 1.878, 9.58], [5.346, 4.295, 11.337], [9.287, 8.121, 16.714], [2.095, 1.758, 10.257], [9.313, 1.615, 11.195], [7.491, 9.409, 8.513], [9.236, 10.458, 5.426], [0.541, 7.594, 7.944], [1.498, 0.296, 10.841], [6.641, 9.567, 5.397], [3.904, 3.24, 8.605], [10.012, 4.357, 8.975], [6.776, 9.814, 9.872], [6.643, 8.289, 7.712], [4.065, 7.162, 9.667], [8.894, 4.04, 13.18], [2.857, 10.175, 11.548], [7.672, 0.173, 7.504], [8.356, 7.494, 14.297], [0.144, 10.117, 7.711], [0.609, 8.67, 5.542], [5.844, 3.1, 6.841], [0.024, 8.908, 8.792], [0.727, 7.261, 6.343], [7.322, 1.73, 5.318], [7.987, 7.002, 12.807], [10.647, 6.308, 15.258], [3.034, 6.684, 10.782], [1.306, 0.767, 5.786], [0.179, 10.134, 6.081], [4.338, 10.046, 10.816], [0.671, 2.4, 7.759], [8.908, 5.621, 12.638], [3.73, 6.478, 6.61], [7.495, 7.1, 5.584], [4.573, 1.014, 10.089], [7.357, 3.101, 6.224], [7.851, 4.803, 20.422], [5.297, 2.993, 18.959], [7.823, 6.52, 24.085], [1.426, 2.989, 20.361], [10.697, -0.424, 18.763], [8.971, 1.27, 24.513], [3.417, 1.128, 13.879], [9.297, 3.021, 22.7], [7.927, 1.286, 20.552], [2.646, 1.289, 20.73], [3.72, 4.766, 24.511], [1.323, 3.017, 22.507], [1.284, 8.269, 24.466], [4.391, 8.346, 18.871], [1.367, -0.356, 20.397], [8.972, 8.268, 24.513], [6.836, 3.035, 20.323], [6.571, 3.022, 22.5], [6.529, 6.533, 17.129], [4.121, 1.225, 19.381], [1.337, 6.427, 20.379], [7.823, 3.02, 24.087], [3.726, 8.273, 24.51], [6.53, 8.271, 24.454], [5.162, 8.272, 22.98], [2.603, 4.688, 20.579], [10.414, 8.27, 22.991], [3.725, 1.27, 24.509], [5.503, 6.134, 18.794], [4.042, 3.02, 22.692], [7.916, 2.834, 18.56], [5.861, 0.688, 15.01], [3.067, 6.92, 19.43], [4.047, 6.52, 22.7], [2.992, 9.785, 19.196], [5.162, 1.272, 22.98], [7.826, -0.481, 24.086], [1.281, 1.271, 24.468], [10.414, 1.271, 22.992], [2.576, 3.018, 24.09], [6.905, 10.03, 20.327], [8.084, 8.268, 20.556], [9.295, 6.523, 22.695], [6.526, 4.771, 24.457], [2.576, 6.52, 24.091], [6.573, 6.518, 22.498], [1.325, 6.523, 22.506], [8.131, 10.03, 18.685], [4.046, -0.477, 22.693], [5.344, 4.769, 20.885], [4.157, 8.968, 14.317], [2.58, -0.48, 24.092], [3.409, 10.588, 16.482], [6.886, 6.525, 20.421], [0.46, 8.319, 20.828], [10.606, 1.253, 20.807], [5.406, 1.269, 20.891], [1.278, 4.774, 24.458], [5.654, 4.746, 16.317], [8.968, 4.773, 24.51], [5.159, 4.77, 22.982], [4.067, 4.661, 19.307], [6.53, 1.273, 24.454], [5.433, 8.227, 20.646], [10.669, 4.743, 20.801], [9.408, 8.383, 18.794], [8.223, 5.735, 16.17], [9.298, -0.48, 22.7], [1.324, -0.481, 22.511], [6.573, -0.481, 22.5], [9.287, 1.272, 18.875], [10.41, 4.773, 22.986], [1.1, 5.3, 10.938], [2.858, 2.856, 18.752], [3.939, 4.309, 15.917], [9.486, 1.465, 16.85], [7.505, 2.448, 16.229], [5.459, -0.294, 18.85], [7.926, 8.475, 11.987], [10.748, 2.801, 18.75], [9.383, 4.789, 18.561], [10.68, 6.761, 18.802], [5.272, 8.008, 17.005], [3.357, 5.274, 17.246], [1.69, 5.608, 13.242], [4.017, 2.625, 16.144], [7.847, 6.881, 18.556], [4.23, 10.557, 14.966], [5.451, 2.692, 12.945], [1.281, 1.985, 16.75], [1.91, 4.203, 15.486], [3.8, 6.788, 13.033], [4.165, 4.679, 14.208]]}, "run_times": ["melt and quench of 2 cells with the learned potential PET-MAD, 64 runs (165 atoms): 2,570 to 5,866 s each on 4 vCPUs (AMD EPYC, Intel Xeon).", "r²SCAN relaxation, 127 runs (165 atoms): 171 to 1,228 s each on 16 vCPUs (AMD EPYC, Intel Xeon).", "HSE06 single point, 4 runs (165 atoms): 699 to 2,235 s each on 16 vCPUs (AMD EPYC, Intel Xeon)."]}